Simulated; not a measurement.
{"subject": "Segregation of H to the coincidence interface of Rh(111) with two sheets of graphene", "series": ["Guests at the coincidence interface of Rh(111) with two sheets of graphene, in which the guest changes", "H at the interfaces of Rh (fcc), in which the other material or the faces that meet changes"], "method": "Plane-wave PAW r²SCAN+rVV10, at a cutoff of 510 eV, with no spin–orbit coupling, zero-point energy or entropy. The periodic cell has 155 sites and one guest for every 0.81 nm² of the interface, 9.7 Å from its images. Its size is fixed, and its second interface, whose atoms are held, is 15.8 Å away across the Rh. The learned potential PET-MAD proposed forms at the interface from 68 starts. r²SCAN+rVV10 relaxed 7 of those forms, mostly the likeliest to be lowest. The perfect crystal, in a cell of 108 sites, was searched likewise. The starts had the guest both on sites and in holes, and an atom that it replaces goes to the perfect crystal. A guest beside a vacancy wasn't tried, and a large one may lie lower there. Nor was it tried on the sites of the C or inside that, where it may lie lower. Relaxations ran to 0.015 eV/Å, looser than the program's default, on 6 k-points with a Gaussian smearing of 0.25 eV. Each energy is a single point on 35 k-points, at a smearing of 0.15 eV, with a search for lower electronic states, extrapolated to no smearing. In those the program solves a few k-points and interpolates to the rest, which isn't its default, and the search's trials take a coarser mesh. The other cells' meshes are about as dense. The other methods are such single points on r²SCAN+rVV10's lowest structures, scaled to their own volume of Rh: rev-vdW-DF2 (480 eV, lengths × 1.0064) and RPBE+D4 (480 eV, lengths × 0.995). Neighbours are an element's atoms up to 1.25 times as far as its nearest. A segregation energy is a form's energy less that of the guest's lowest form in the perfect crystal, so a negative one means that the interface binds it. Whether the guest would dissolve or precipitate isn't tested.", "known_errors": "In our tests on 6 cases at interfaces, twice the area moved the lowest segregation energy by 0.04 eV on average (8% of the mean size, and at most 0.11 eV), and the change in the work of separation by 0.07 eV on average (8% of the mean size, and at most 0.18 eV). Harder searches on other potentials found a form over 0.05 eV lower, in the bulk or at the interface, in none of 20 random cases, and on the faces in 4 of 20. None of those tests had a compound wire or SiO2. ", "lab_check": "Too few measurements could be compared to pass or fail our segregation energies at interfaces. Against the only one, a loosely measured enthalpy at Al's interface with Al₂O₃, r²SCAN bound the guest too weakly, by 57% of the measured size.", "clean_interface": {"method": "r²SCAN+rVV10", "surface_cells_of_wire_and_partner": [13, 16], "angle_between_their_shortest_lattice_vectors_deg": 13.9, "wire_strain_percent": 0, "partner_principal_strains_percent": [-1.6, -1.6], "wire_thickness_A": 15.8, "partner_thickness_A": 6.4, "wire_atoms_in_a_full_layer": 13, "wire_atoms_added_at_the_interface": 0, "wires_outer_layers": [{"atoms": 13, "spacing_from_the_partners_first_layer_A": 3.16}], "pairs_across_the_interface": {"Rh-C": {"shortest_A": 2.91}}, "work_of_separation_J_m2": 0.61, "work_of_parting_one_layer_within_the_wire_J_m2": 5.23, "found_by": "learned potentials' searches over translations and the number of the wire's atoms, with the lowest forms relaxed in r²SCAN+rVV10. The orientation and termination were chosen, and the interface was kept sharp."}, "doubts": ["Some of these results are doubtful; see the notes after them."], "in_the_perfect_crystal": [{"form": "interstitial", "r²SCAN+rVV10": {"nearest_site_of_the_clean_cell_A": 1.89, "guest_to_neighbours_A": {"Rh": [1.93, 1.93, 1.93, 1.93, 1.93, 1.93]}, "guest_Voronoi_volume_A3": 7.2, "largest_move_of_the_host_A": 0.04, "guest_Bader_charge_e": -0.1}}, {"form": "interstitial", "r²SCAN+rVV10": {"nearest_site_of_the_clean_cell_A": 1.64, "guest_to_neighbours_A": {"Rh": [1.73, 1.73, 1.73, 1.74]}, "guest_Voronoi_volume_A3": 8.2, "largest_move_of_the_host_A": 0.1, "guest_Bader_charge_e": -0.18, "above_the_lowest_eV": 0.27}}], "at_the_interface": [{"form": "interstitial, 0.7 Å from the plane", "such_places_per_nm2": 1.24, "r²SCAN+rVV10": {"nearest_site_of_the_clean_cell_A": 1.78, "guest_to_neighbours_A": {"Rh": [1.82, 1.82, 1.82]}, "guest_Voronoi_volume_A3": 11.5, "largest_move_of_the_host_A": 0.1, "guest_Bader_charge_e": -0.19, "segregation_energy_eV": -0.78}}, {"form": "interstitial, 0.7 Å from the plane", "such_places_per_nm2": 3.71, "r²SCAN+rVV10": {"nearest_site_of_the_clean_cell_A": 1.77, "guest_to_neighbours_A": {"Rh": [1.81, 1.81, 1.82]}, "guest_Voronoi_volume_A3": 11.2, "largest_move_of_the_host_A": 0.15, "guest_Bader_charge_e": -0.19, "segregation_energy_eV": -0.74}}, {"form": "interstitial, 0.7 Å from the plane", "such_places_per_nm2": 3.71, "r²SCAN+rVV10": {"nearest_site_of_the_clean_cell_A": 1.75, "guest_to_neighbours_A": {"Rh": [1.8, 1.81, 1.83]}, "guest_Voronoi_volume_A3": 11.0, "largest_move_of_the_host_A": 0.15, "guest_Bader_charge_e": -0.19, "segregation_energy_eV": -0.73}}, {"form": "interstitial, 0.7 Å from the plane", "such_places_per_nm2": 3.71, "r²SCAN+rVV10": {"nearest_site_of_the_clean_cell_A": 1.77, "guest_to_neighbours_A": {"Rh": [1.81, 1.81, 1.82]}, "guest_Voronoi_volume_A3": 11.2, "largest_move_of_the_host_A": 0.18, "guest_Bader_charge_e": -0.19, "segregation_energy_eV": -0.73}}, {"form": "interstitial, 0.7 Å from the plane", "such_places_per_nm2": 3.71, "r²SCAN+rVV10": {"nearest_site_of_the_clean_cell_A": 1.77, "guest_to_neighbours_A": {"Rh": [1.8, 1.8, 1.82]}, "guest_Voronoi_volume_A3": 11.3, "largest_move_of_the_host_A": 0.11, "guest_Bader_charge_e": -0.16, "segregation_energy_eV": -0.73}}, {"form": "interstitial, 0.7 Å from the plane", "such_places_per_nm2": 1.24, "r²SCAN+rVV10": {"nearest_site_of_the_clean_cell_A": 1.77, "guest_to_neighbours_A": {"Rh": [1.81, 1.81, 1.81]}, "guest_Voronoi_volume_A3": 10.9, "largest_move_of_the_host_A": 0.12, "guest_Bader_charge_e": -0.16, "segregation_energy_eV": -0.71}}], "lowest_form": {"segregation_energy_eV": {"r²SCAN+rVV10": -0.78, "rev-vdW-DF2": -0.75, "RPBE+D4": -0.59}, "agreement": "The methods agree on the sign. In r²SCAN+rVV10, rev-vdW-DF2 and RPBE+D4 the interface binds the guest. They span 0.19 eV, or 24% of the largest."}, "cohesion": {"method": "The cell is parted between its two materials by 13 Å of vacuum, with a dipole correction, and relaxed. The change in the work of separation is the guest's energy on the faces less that in its lowest form at the interface (Rice and Wang's measure), so a positive one strengthens it and a negative one embrittles it. This is ideal brittle parting, with no plasticity, and it matters only as far as the guest gathers there. r²SCAN+rVV10 relaxed 6 of the potential's forms on the faces. The two materials stay joined at the cell's second interface.", "lab_check": "This sort missed its lab check, of the sign of a guest's effect on adhesion. With the guest in the lowest form that counted on either face, r²SCAN (in some cases r²SCAN+rVV10) had the right sign in 12 of 13 cases where it lowers a measured adhesion, and in 6 of 11 where it raises one (3 of 11 before we found values on oxides' faces unsound, and stopped counting them). With the guest kept on the wire's face those were 9 of 13 and 9 of 11. Most of the measurements are loose, and a bare face can be far more reactive than a real one.", "doubts": ["Some of these results are doubtful; see the notes after them."], "with_the_guest_on_the_face_of_the_wire": {"form": "added, 1.0 Å beyond the outermost plane of the face of Rh", "r²SCAN+rVV10": {"guest_to_neighbours_A": {"Rh": [1.84, 1.85, 1.85]}, "largest_move_of_the_host_A": 0.52, "guest_Bader_charge_e": -0.19, "change_in_work_function_eV": 0.02, "segregation_energy_eV": -0.87}, "change_in_work_of_separation_eV_per_guest": {"r²SCAN+rVV10": -0.09, "rev-vdW-DF2": -0.06, "RPBE+D4": -0.15}, "at_this_coverage": {"r²SCAN+rVV10": {"J_m2": -0.02, "percent_of_the_clean_work": -2.9}}, "agreement": "The methods agree on the sign. In r²SCAN+rVV10, rev-vdW-DF2 and RPBE+D4 it lowers the work of separation of the interface. They span 0.09 eV, or 60% of the largest."}, "with_the_guest_on_the_face_of_the_other_material": {"form": "added, 1.6 Å beyond the outermost plane of the face of C", "r²SCAN+rVV10": {"guest_to_neighbours_A": {"C": [1.12]}, "largest_move_of_the_host_A": 0.77, "guest_Bader_charge_e": 0.03, "change_in_work_function_eV": -0.1, "segregation_energy_eV": 1.15}, "change_in_work_of_separation_eV_per_guest": {"r²SCAN+rVV10": 1.93, "rev-vdW-DF2": 1.86, "RPBE+D4": 1.81}, "at_this_coverage": {"r²SCAN+rVV10": {"J_m2": 0.38, "percent_of_the_clean_work": 62.8}}, "agreement": "The methods agree on the sign. In r²SCAN+rVV10, rev-vdW-DF2 and RPBE+D4 it raises the work of this parting, which isn't the easiest. They span 0.12 eV, or 6% of the largest."}, "notes_on_the_results": {"doubts": ["The host's moves on the faces count from a stored cell, which moves by up to 0.5 Å with no guest.", "In r²SCAN+rVV10, on the faces, the cell without the guest is magnetic, which may be an artefact.", "In RPBE+D4, on the faces, the program questioned a state or an energy (dispersion_reference_change)."]}}, "structure": {"about": "The lowest form at the interface, relaxed in r²SCAN+rVV10, in Å, from the guest outwards. The interface is normal to z.", "cell": [[9.375, 2.32, 0.0], [-6.696, 6.959, 0.0], [0.0, 0.0, 22.198]], "atoms": "H 0.00 0.00 0.00; Rh -1.37 0.79 -0.89; Rh 0.00 -1.58 -0.89; Rh 1.38 0.79 -0.89; C 0.03 0.03 2.54; C -0.98 -0.93 2.46; C 1.37 -0.35 2.46; C -0.31 1.39 2.46; Rh -2.69 -1.54 -0.90; Rh 0.01 3.10 -0.90; Rh 2.69 -1.56 -0.90; C -0.64 -2.29 2.37; C -2.31 -0.55 2.38; C 1.70 -1.70 2.37; C -1.64 1.77 2.37; C 2.37 0.61 2.37; C 0.70 2.35 2.37; Rh -1.34 -0.77 -3.05; Rh 0.00 1.55 -3.05; Rh 1.34 -0.77 -3.05; C 0.70 -2.67 2.37; C -2.65 0.81 2.37; C 2.04 1.97 2.37; Rh -1.33 -3.87 -0.90; Rh -2.68 3.09 -0.90; Rh 4.02 0.77 -0.90; Rh -4.02 0.78 -0.91; Rh 1.34 -3.87 -0.91; Rh 2.69 3.10 -0.91; C -1.64 -3.25 2.23; C -3.32 -1.51 2.22; C 3.04 -2.09 2.22; C -1.98 3.12 2.22; C 3.71 0.23 2.22; C 0.36 3.70 2.23; Rh -2.68 1.55 -3.06; Rh 0.00 -3.09 -3.06; Rh 2.68 1.55 -3.06; C -2.98 -2.86 2.15; C 4.04 -1.12 2.14; C 1.03 -4.02 2.31; C -3.99 1.19 2.31; Rh -2.68 -3.09 -3.05; Rh -4.01 -0.77 -3.05; Rh -1.34 3.87 -3.05; Rh 4.02 -0.77 -3.05; Rh 2.68 -3.09 -3.05; Rh 1.34 3.87 -3.05; Rh 0.00 0.00 -5.22; C -1.31 -4.61 2.23; C -4.66 -1.13 2.23; C 3.38 -3.45 2.22; C -4.99 0.23 2.30; C -4.32 2.55 2.30; Rh 5.36 -1.55 -0.89; Rh -2.67 0.00 -5.22; Rh -1.34 -2.32 -5.22; Rh 1.34 -2.32 -5.22; Rh -1.34 2.32 -5.22; Rh 1.34 2.32 -5.22; Rh 2.68 0.00 -5.22; C 5.39 -1.51 2.07; C 0.01 0.00 5.98; C -1.35 0.39 5.94; C 0.34 -1.37 5.94; C 1.02 0.98 5.94; C -2.01 -1.93 5.50; C -0.66 2.71 5.50; C 2.69 -0.78 5.50; C -1.67 1.75 5.68; C -0.68 -2.32 5.68; C 2.36 0.57 5.68; C -2.35 -0.59 5.69; C 0.67 2.33 5.69; C 1.70 -1.74 5.69; Rh -5.35 1.55 -3.06; C -3.00 -2.89 5.24; C -1.00 4.05 5.24; C 4.02 -1.16 5.24; C 5.72 -2.87 2.15; C -6.33 0.61 2.31; C -3.68 -0.21 5.68; C 2.03 -3.09 5.68; C 1.67 3.29 5.68; C -3.00 2.14 5.70; C -0.35 -3.67 5.70; C 3.36 1.53 5.70; Rh 4.02 -2.32 -5.22; Rh -4.02 2.33 -5.22; C 4.35 -2.52 5.25; C 5.03 -0.19 5.25; C -4.00 1.15 5.96; C 1.01 -4.04 5.96; C 3.00 2.89 5.96; C -1.34 -4.64 5.50; C -4.68 -1.16 5.50; C -6.67 1.97 2.30; C 3.36 -3.48 5.50; Rh -5.35 0.00 -5.22; Rh 5.36 0.00 -5.22; Rh -1.34 0.78 -7.42; Rh 0.00 -1.55 -7.42; Rh 1.34 0.77 -7.42; Rh -2.67 -1.54 -7.42; Rh 0.01 3.09 -7.42; Rh 2.68 -1.55 -7.42; C -5.35 1.55 6.01; Rh -1.35 0.76 8.21; Rh 0.02 -1.55 8.21; Rh 1.34 0.79 8.21; Rh -4.01 0.78 -7.41; Rh 1.34 -3.87 -7.41; Rh -2.68 3.09 -7.41; Rh -1.33 -3.87 -7.41; Rh 2.68 3.09 -7.41; Rh 4.02 0.77 -7.41; C 6.71 -1.93 5.25; Rh 6.70 -2.32 -5.22; Rh -6.70 2.32 -5.22; Rh -2.67 -1.56 8.29; Rh -0.01 3.10 8.29; Rh 2.70 -1.54 8.29; Rh -4.00 0.79 8.22; Rh 1.32 -3.86 8.22; Rh 2.69 3.07 8.22; Rh -2.68 3.11 8.29; Rh -1.35 -3.88 8.29; Rh 4.04 0.77 8.29; Rh 5.36 -1.55 -7.42; Rh -1.33 -0.77 -9.61; Rh 0.00 1.55 -9.61; Rh 1.34 -0.77 -9.61; Rh 5.36 -1.55 8.31; Rh -2.67 1.55 -9.61; Rh 0.00 -3.09 -9.61; Rh 2.68 1.54 -9.61; Rh 0.00 0.00 10.41; Rh -4.01 -0.77 -9.61; Rh 1.34 3.87 -9.61; Rh -2.68 -3.09 -9.61; Rh 2.68 -3.09 -9.61; Rh -1.33 3.87 -9.61; Rh 4.02 -0.78 -9.61; Rh -2.68 0.01 10.41; Rh 1.34 -2.33 10.41; Rh 1.36 2.32 10.41; Rh -1.32 -2.31 10.42; Rh -1.33 2.31 10.42; Rh 2.67 0.01 10.42; Rh -5.35 1.55 -9.61; Rh 4.01 -2.33 10.43; Rh -4.02 2.31 10.43; Rh -5.35 0.01 10.43; Rh 5.36 0.01 10.43; Rh -6.68 2.32 10.43; Rh 6.71 -2.32 10.43"}, "notes_on_the_results": {"doubts": ["In RPBE+D4, at the interface, the program questioned a state or an energy (dispersion_reference_change)."]}, "run_times": ["r²SCAN+rVV10 stresses of the perfect crystal, for its lattice, in the DFT code (1 atoms): 10 s on 16 vCPUs (AMD EPYC).", "relaxations with the learned potential PET-MAD, which propose the guest's sites, 4 runs (108 to 155 atoms): 115 to 326 s each on 16 vCPUs (AMD EPYC, Intel Xeon).", "r²SCAN+rVV10 relaxation, 13 runs (108 to 156 atoms): 127 to 3,939 s each on 8 vCPUs (AMD EPYC, Intel Xeon).", "r²SCAN+rVV10 single point, with a search for lower electronic states, in the DFT code, 4 runs (108 to 155 atoms): 349 to 2,443 s each on 16 vCPUs (AMD EPYC, Intel Xeon).", "rev-vdW-DF2 stresses of the perfect crystal, for its lattice, in the DFT code (1 atoms): 8 s on 16 vCPUs (AMD EPYC).", "rev-vdW-DF2 single point, with a search for lower electronic states, in the DFT code, 2 runs (108 to 109 atoms): 226 to 279 s each on 16 vCPUs (AMD EPYC).", "RPBE+D4 stresses of the perfect crystal, for its lattice, in the DFT code (1 atoms): 10 s on 16 vCPUs (AMD EPYC).", "RPBE+D4 single point, with a search for lower electronic states, in the DFT code, 2 runs (108 to 109 atoms): 188 to 298 s each on 16 vCPUs (AMD EPYC, Intel Xeon).", "r²SCAN+rVV10 single point, with a search for lower electronic states, in the DFT code, 6 runs (156 atoms): 94 to 164 s each on one H100.", "r²SCAN+rVV10 single point, with a search for lower electronic states, in the DFT code, 4 runs (155 to 156 atoms): 91 to 143 s each on one H200.", "rev-vdW-DF2 single point, with a search for lower electronic states, in the DFT code, 3 runs (156 atoms): 26 to 35 s each on one H100.", "rev-vdW-DF2 single point, with a search for lower electronic states, in the DFT code, 2 runs (155 atoms): 23 to 31 s each on one H200.", "RPBE+D4 single point, with a search for lower electronic states, in the DFT code, 3 runs (156 atoms): 26 to 53 s each on one H100.", "RPBE+D4 single point, with a search for lower electronic states, in the DFT code, 2 runs (155 atoms): 21 to 30 s each on one H200.", "r²SCAN+rVV10 relaxation (155 atoms): 43 s on one H200.", "r²SCAN+rVV10 relaxation, 11 runs (155 to 156 atoms): 29 to 54 s each on one H100."]}